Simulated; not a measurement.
{"formula": "NbNi4Rh", "space_group": "F-43m", "property": "surface energy and work function", "of": {"face": "(1 0 0)", "terminations": ["Rh, with 2 Ni at 0.83 Å beneath it as cut", "2 Ni, with Nb at 0.82 Å beneath it as cut"]}, "method": {"name": "r²SCAN on a slab", "program": "dft", "known_error": "In our r²SCAN tests on four faces of Fe and Ni, work functions were 0.25 to 1.0 eV too low, and Fe's mean surface energy matched measurement; other magnets' are untested."}, "notes": ["The slab was started in the crystal's magnetic order, and no other was tried at the face.", "The surface stress is rough: in our test on one face of a metal, it went from 0.8 to 1.9 N/m with the mesh and the thickness.", "The moments are sizes, for each element's outermost atoms, however deep those lie. Each is within a sphere whose radius is about 0.4 of its atom's shortest bond, so a change in that bond at the face changes the value by that alone.", "The cut breaks 27.5 Ni–Rh (2.74 Å), 18.3 Nb–Ni (2.74 Å), 18.3 Ni–Ni (2.35 Å) and 9.2 Nb–Rh (2.86 Å) bonds per nm², for the two new faces together.", "The slab's two sides differ, so its energy and stress are their means, and any pair of numbers is in the order of the terminations.", "The slab is bare and stoichiometric. A learned potential (PET-OMat) chose its cut and starting positions, from which r²SCAN relaxed it, with its middle held. A reconstruction may have been missed, and no other thickness was tried."], "caution": "The crystal's structure or ground state is in some doubt; see the notes after the results.", "structure": {"cell": {"a": 6.609}, "sites": [["Nb", "4a", 0, 0, 0], ["Ni", "16e", 0.6241, 0.6241, 0.6241], ["Rh", "4c", 0.25, 0.25, 0.25]], "relaxed_in": "r²SCAN", "starting_structure": "a calculated one from the Open Quantum Materials Database", "slab": {"atoms": 24, "thickness_A": 13.2, "surface_cell": {"a": 4.67, "b": 4.67, "gamma": 90.0}}}, "values": {"mean_surface_energy_J_per_m2": 2.72, "work_function_eV": [4.77, 4.68], "mean_tensile_surface_stress_averaged_over_directions_N_per_m": 2.2, "outer_atoms_move_out_from_slab_middle_A": [{"Rh": -0.3}, {"Ni": 0.02}], "moment_within_spheres_of_topmost_atoms_μB": [{"Rh": 0.61, "Ni": 0.79}, {"Rh": 0.31, "Ni": 0.62}], "their_moment_within_spheres_in_the_crystal_μB": [{"Rh": 0.46, "Ni": 0.43}, {"Rh": 0.46, "Ni": 0.43}]}, "ground_state": {"method": "r²SCAN", "program": "dft", "energy_above_hull_meV_per_atom": 0, "magnetic_order": "ferromagnetic"}, "notes_on_the_results": {"notes": ["Another cut of this face gives 2.66 J/m².", "The remaining notes are on the crystal's structure and ground state.", "DFT often gives a metal weak moments that the real one lacks, so this one's may not be real.", "The ground state leaves out spin–orbit coupling, which is strong on Rh, and can change or remove the moments, and with them the order and any gap."]}, "run_times": {"this_property": ["The learned potential PET-OMat, first guess at the structure, which DFT may not use (6 atoms): 9 s on 4 vCPUs (Intel Xeon).", "The learned potential PET-OMat, screening and relaxations of candidate slabs, 3 runs (at most 96 atoms): from 48 s (1 face) to 2.7 min (7 faces) on 16 vCPUs, summing to 4.3 min.", "r²SCAN relaxation in a fixed cell, 6 runs (spin-polarised, cell with vacuum): from 29 s (18 atoms, 64 k-points, 4 steps) to 3.9 min (30 atoms, 48 k-points, 5 steps) on 16 vCPUs (Intel Xeon), summing to 13 min.", "r²SCAN single point, 7 runs (spin-polarised): from 55 s (18 atoms, 144 k-points, cell with vacuum) to 3.9 min (30 atoms, 108 k-points, cell with vacuum) on 16 vCPUs (Intel Xeon), summing to 18 min.", "r²SCAN single point, 3 runs (6 atoms, spin-polarised): from 4.0 min (2,448 k-points) to 8.7 min (3,024 k-points) on 4 vCPUs (Intel Xeon), summing to 17 min.", "Together these used 10 vCPU-hours.", "These runs were for 6 cuts of its faces together."]}}